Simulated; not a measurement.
{"step": "Ni(iPr-dad)2* → Ni(CH3CH(CH3)NCHCHNC(CH3)CH3)(iPr-dad)* + H*", "covered_by": "Ni*, 12 in the cell, or 7.8 a nm²", "abbreviations": {"iPr-dad": "1,4-diisopropyl-1,4-diazabutadiene, C8H16N2"}, "face": "NiSi(111)", "about": "Part of a network of reactions for the thermal atomic layer deposition of NiSi on itself. The slab was cut from the crystal at rev-vdW-DF2's lattice (a = 5.156, b = 3.364, c = 5.600 Å), and is 8.2 Å thick, with its lowest 57% of atoms held and Ni and Si outermost. In rev-vdW-DF2 it had the lowest surface energy, by only 1 to 3%, of 39 endings of 9 low-index faces that aren't polar, each in its smallest cell, at chemical potentials midway between those of the film's equilibria with its two neighbouring solids. In rev-vdW-DF2's tests of this slab with Cl, CO and an adatom, a finer k-mesh than the energies' moved an energy of adsorption by up to 0.01 eV (0.8%), a wider cell (where the site was the same) by 0.009 eV (0.7%), and more held layers by 0.03 eV (2.3%), where the percentages are of those energies' mean size.", "method": "Plane-wave PAW DFT in our DFT code. rev-vdW-DF2 made the structures and vibrations, from starts that learned potentials proposed, and r²SCAN+rVV10, optB88-vdW and RPBE are single points on those structures. optB88-vdW is close kin to rev-vdW-DF2, so their agreement shows little. RPBE has no dispersion, so it binds large fragments too weakly, to the slab and to each other. A star marks what is adsorbed. Energies are electronic, with no zero-point energy unless they say so. PET-MAD ran with D3 dispersion. The slab is Ni56Si64, with its lowest 68 atoms held, in a cell of 1.54 nm² by 30 Å, with a dipole correction. Its k-mesh is 2×2 shifted for structures and 3×3 shifted for energies, which are extrapolated from a Gaussian smearing of 0.2 eV. Each energy had a search for lower electronic states. rev-vdW-DF2's also tested for a magnet, and the other methods have spin only where it found one. But r²SCAN+rVV10, which favours magnets, was tried with spin on this layer in any case. In a bond or a structure the slab's atoms are marked (s) and the layer's (l), and z is from the slab's highest atom under the layer alone. Atoms count as bonded within 1.22 times the sum of their covalent radii plus 0.1 Å, and hollows of different stacking aren't told apart. Wavenumbers are with the slab held still, so by the reduced mass the stretch of a bond to one of its atoms is too low, by up to about half where that atom is much the lighter. The layer is held still too, so the stretch of a heavy atom's bond to one of its light atoms can be several times too low. The layer serves as the surface. Its atoms stay near their places in the lowest arrangement found in which all touch the slab, and none of the slab's moves by over about 1.8 Å. Each energy is taken against that layer alone. Whatever the equation names is added to the whole layer. Whether such a layer would form, or last at a process's temperature, isn't tested here. Each reactant and product is at its lowest found, in a cell of its own with the whole layer.", "the_layer_alone_in_rev-vdW-DF2": {"copies_by_their_bonds": {"Ni to 4 Ni and 4 Si": 4, "Ni to 1 Ni and 4 Si": 4, "Ni to 2 Ni and 3 Si": 4}, "contacts_of_bonding_length_between_copies": {"Ni–Ni": 12}, "it_rebuilds_the_face": "It moves atoms of the slab by up to about 1.1 Å."}, "search": "The learned potential PET-MAD began 18 scans and 40 guesses with the bonds half made, and refined the lowest. DFT tried 3 of its lowest paths, and a lower one may exist. Moves between sites are taken to be faster than the step.", "known_errors": ["Against 15 barriers of small molecules on Ru, Rh, Ir and NiAl, derived from measurements (three are those of functionals that match molecular beams, one of them RPBE), the mean absolute error was 0.41 eV (46% of the mean size) in rev-vdW-DF2, 0.50 (55%) in r²SCAN+rVV10, 0.35 (39%) in optB88-vdW and 0.16 (18%) in RPBE. On average rev-vdW-DF2 put the 7 from the gas 0.56 eV (77%) too low, the 5 splittings on the surface 0.29 eV (31%) too low and the 3 recombinations 0.28 eV (22%) too high. In rev-vdW-DF2, 29 differences between them of over 0.2 eV (0.87 on average) were 58% off, and 86% had the right sign. So rev-vdW-DF2 missed our pass mark (0.2 eV and 25%, with differences under 50% off and 85% right in sign). RPBE met it. Trends between faces are barely tested. No measured case had a halogen, a precursor or a large ligand, or was on Mo or a silicide.", "In all 26 whole reactions that were checked against tabulated enthalpies (of metal halides, carbonyls and RuO₄), all four methods put the way from the gaseous precursor to the film too far uphill, by a mean 1.6 to 1.9 eV a molecule (47% to 57% of the mean size). Their spread doesn't show this error, and how it's shared among the steps is unknown.", "That check is of clean faces. Among spectators only two values were checked, water's binding among O on Ru and CO's barrier to burning among O on Rh (with 0.44 of a layer, against the measured 0.5), and the mean absolute error was 0.18 eV (20% of the mean size) in rev-vdW-DF2, 0.33 (37%) in r²SCAN+rVV10, 0.18 (21%) in optB88-vdW and 0.27 (30%) in RPBE. These are too few for a pass.", "A lower arrangement may exist. A fragment that is no step's reactant has seldom had such a start.", "Of 161 random states and tops on covered faces, a search twice as long from another seed found one lower by over 0.1 eV for 29 (18%), by 1.12 eV at most, and only a higher one for 25. It found one for 1 of the 2 that had none.", "In 14 random cases with no spin in the narrower cells, VASP's r²SCAN+rVV10 gave the saddles' heights over their two ends within 0.008 eV of this program's on average (1.0% of their mean size), and 0.04 eV at worst."], "outcome": "The top is a saddle that was converged on DFT's forces, with a negative curvature along its mode. DFT relaxations from its two sides gave the structures before and after it. Those could stop at 0.05 eV/Å, so either may be a shelf and no true minimum.", "top_above_the_reactants_eV": {"covered": {"rev-vdW-DF2": 1.14, "r²SCAN+rVV10": 1.2, "optB88-vdW": 1.13, "RPBE": 1.2, "range": "0.07 eV, 6% of their mean size (0.07 eV without RPBE)"}}, "top_above_the_free_molecule_eV": {"covered": {"rev-vdW-DF2": -1.81, "r²SCAN+rVV10": -2.24, "optB88-vdW": -1.95, "RPBE": 0.99, "range": "3.23 eV, 185% of their mean size (0.43 eV without RPBE)", "signs": "differ, but only by RPBE's"}, "clean": {"rev-vdW-DF2": -1.4, "r²SCAN+rVV10": -1.73, "optB88-vdW": -1.52, "RPBE": 1.25}}, "rise_of_the_top_from_the_clean_face_eV": {"rev-vdW-DF2": -0.41, "r²SCAN+rVV10": -0.5, "optB88-vdW": -0.43, "RPBE": -0.26, "range": "0.24 eV, 60% of their mean size (0.09 eV without RPBE)", "signs": "agree"}, "rates": {"about": "By transition-state theory, at kT/h over the highest in free energy of the top and the two sides, with no tunnelling, diffusion or count of equivalent paths. Where two fragments meet, a constant is per site, and is to be multiplied by both coverages. The adsorbate's atoms vibrate harmonically on a rigid slab, with imaginary modes and those under 50 cm⁻¹ raised to that, which understates the entropy of what is loosely bound. They leave out the layer's own vibrations and the entropy of its arrangements. The products apart have no energy here, so no rise to them is counted.", "°C": [200, 300, 400], "forward": {"rev-vdW-DF2_zero_point_change_to_the_top_eV": -0.17, "rev-vdW-DF2_prefactor_over_the_top_at_300_°C_per_s": "1.1e+13", "log10_rate_constant_per_s": {"rev-vdW-DF2": [2.7, 4.5, 5.9], "r²SCAN+rVV10": [2.1, 4.1, 5.5], "optB88-vdW": [2.8, 4.6, 5.9], "RPBE": [2.1, 4.0, 5.4], "range": [0.7, 0.6, 0.5], "range_without_RPBE": [0.7, 0.5, 0.4]}}, "from_the_gas": {"about": "Of an ideal gas that is trapped at every collision, and then either leaves or takes this step, on 15 sites a nm².", "collisions_per_site_and_s_at_10_Pa": [4400.0, 4000.0, 3700.0], "log10_chance_per_collision": {"rev-vdW-DF2": [0.0, 0.0, 0.0], "r²SCAN+rVV10": [0.0, 0.0, 0.0], "optB88-vdW": [0.0, 0.0, 0.0], "RPBE": [-16.1, -14.4, -13.2], "range": [16.1, 14.4, 13.2], "range_without_RPBE": [0.0, 0.0, 0.0]}}}, "in_rev-vdW-DF2": {"apart": {"Ni(iPr-dad)2*": "Ni to 1 Si; N to 1 Ni (×2); C to 1 Ni"}, "along_the_path": {"before": {"eV_against_the_top_on_the_structures_mesh": -0.29, "parting_C6–H7_Å": 1.16, "bonded": "Ni to 1 Ni and 1 Si; N to 1 Si; N to 1 Ni"}, "top": {"eV_against_the_top_on_the_structures_mesh": 0.0, "parting_C6–H7_Å": 1.54, "bonded": "Ni to 1 Ni and 1 Si; H to 2 Ni; N to 1 Si; N to 1 Ni"}, "after": {"eV_against_the_top_on_the_structures_mesh": -0.28, "parting_C6–H7_Å": 2.52, "bonded": "Ni to 1 Ni and 1 Si; H to 2 Ni; N to 1 Si; N to 1 Ni"}}, "at_the_top": {"bonds_to_the_slab_Å": {"Ni1–Ni(l)": [2.52], "Ni1–Si(s)": [2.67], "H7–Ni(l)": [1.73, 1.83], "N17–Si(s)": [1.87], "N38–Ni(l)": [1.91]}, "own_bonds_Å": {"C2–C6": 1.51, "C6–C8": 1.52, "Ni1–N12": 1.92, "C6–N12": 1.37, "N12–C13": 1.39, "C13–C15": 1.35, "Ni1–N17": 2.02, "C15–N17": 1.43, "N17–C18": 1.5, "C18–C20": 1.52, "C18–C24": 1.53, "C28–C32": 1.53, "C32–C34": 1.53, "Ni1–N38": 1.92, "C32–N38": 1.5, "Ni1–C39": 1.94, "N38–C39": 1.41, "C39–C41": 1.47, "C41–N43": 1.28, "N43–C44": 1.45, "C44–C46": 1.53, "C44–C50": 1.53}, "bader_charge_e": -0.76, "bader_charges_e": {"Ni1": 0.64, "C2": 0.02, "C6": 0.45, "C8": 0.02, "N12": -1.1, "C13": 0.37, "C15": 0.28, "N17": -1.34, "C18": 0.32, "C20": 0.0, "C24": 0.01, "C28": 0.0, "C32": 0.3, "C34": 0.02, "N38": -1.0, "C39": 0.23, "C41": 0.65, "N43": -1.11, "C44": 0.37, "C46": 0.03, "C50": 0.03}, "work_function_eV": {"the_layer_alone": 4.9, "with_it": 3.7}, "wavenumbers_cm-1": "682i 26 34 41 46 55 62 70 77 89 106 115 122 124 131 145 151 160 169 180 194 210 212 224 228 235 241 254 255 271 284 294 310 321 335 341 348 369 385 425 430 436 447 461 479 517 524 533 555 577 594 638 706 709 766 811 813 835 837 857 869 877 878 880 896 903 909 912 917 929 931 933 943 961 991 1007 1007 1036 1081 1092 1098 1101 1109 1120 1128 1136 1138 1148 1153 1192 1210 1225 1284 1288 1292 1299 1301 1305 1323 1337 1339 1341 1342 1344 1356 1360 1362 1362 1363 1374 1387 1404 1412 1417 1419 1429 1431 1434 1436 1440 1443 1446 1446 1449 1454 1458 1589 1623 2672 2817 2837 2854 2910 2916 2930 2931 2938 2942 2943 2961 2977 2988 2993 3001 3002 3007 3008 3009 3011 3011 3014 3017 3017 3031 3039 3047 3054 3057 3100", "structure_Å": "Ni1 0.00 0.00 2.40; C2 2.59 -2.01 3.14; H3 3.42 -2.71 2.99; H4 2.74 -1.13 2.50; H5 2.60 -1.69 4.20; C6 1.27 -2.69 2.85; H7 1.57 -3.15 1.41; C8 1.17 -4.04 3.54; H9 2.11 -4.59 3.41; H10 1.01 -3.88 4.62; H11 0.37 -4.68 3.16; N12 0.17 -1.88 2.74; C13 -1.07 -2.49 2.68; H14 -1.17 -3.57 2.79; C15 -2.17 -1.74 2.42; H16 -3.17 -2.17 2.34; N17 -1.98 -0.35 2.18; C18 -2.76 0.56 3.09; H19 -2.39 1.56 2.87; C20 -4.26 0.56 2.82; H21 -4.79 1.14 3.59; H22 -4.51 1.10 1.86; H23 -4.70 -0.45 2.79; C24 -2.45 0.24 4.55; H25 -1.37 0.26 4.74; H26 -2.93 0.99 5.20; H27 -2.84 -0.75 4.83; C28 -1.22 3.78 2.67; H29 -1.97 3.15 2.16; H30 -0.87 4.50 1.92; H31 -1.73 4.34 3.47; C32 -0.05 3.01 3.27; H33 -0.32 2.58 4.25; C34 1.11 3.98 3.46; H35 1.46 4.34 2.47; H36 1.97 3.53 3.99; H37 0.78 4.86 4.03; N38 0.42 1.87 2.41; C39 1.53 1.11 2.83; H40 2.36 1.03 2.12; C41 1.93 0.96 4.24; H42 2.99 0.66 4.37; N43 1.16 1.10 5.25; C44 1.71 0.84 6.57; H45 2.78 0.55 6.50; C46 0.94 -0.32 7.21; H47 -0.13 -0.06 7.29; H48 1.33 -0.54 8.21; H49 1.01 -1.23 6.59; C50 1.60 2.11 7.42; H51 0.55 2.42 7.49; H52 2.17 2.93 6.96; H53 1.99 1.94 8.43; Si(s) -1.74 0.00 0.37; Ni(l) -0.05 1.73 0.56; Ni(l) 0.99 -4.36 0.32; Ni(l) 2.67 -2.55 0.08"}}, "notes": ["Ni(iPr-dad)2* is bound differently on the clean face (Ni to 1 Si; N to 1 Si (×2); C to 1 Si), so the two faces' values are of unlike states.", "The two faces' tops are bound in unlike ways, so their difference includes a change of path."], "run_times": ["a search for a fragment's layers with the learned potential PET-MAD (157 atoms): 8,563 s on 16 vCPUs (AMD EPYC).", "anneals by molecular dynamics, and relaxations with a learned potential, and not DFT (132 atoms): 110 s on one shared H100.", "relaxations with a learned potential, and not DFT (132 atoms): 2 s on one shared H100.", "rev-vdW-DF2 relaxation of a slab in our DFT code, 4 runs (132 atoms): 207 to 671 s each on 16 vCPUs (AMD EPYC, Intel Xeon).", "rev-vdW-DF2 single point on a slab in our DFT code, with a search for lower electronic states, 3 runs (132 atoms): 88 to 964 s each on 16 vCPUs (AMD EPYC, Intel Xeon).", "a search for a fragment's poses with the learned potential PET-MAD (185 atoms): 2,878 s on 16 vCPUs (AMD EPYC).", "a search for a step's saddles with the learned potential PET-MAD (185 atoms): 1,985 s on 16 vCPUs (AMD EPYC).", "rev-vdW-DF2 search for a saddle and its ends in our DFT code, with the learned potential PET-MAD choosing the steps (185 atoms): 2,529 s on 16 vCPUs (AMD EPYC).", "r²SCAN+rVV10 single point on a slab in our DFT code, with a search for lower electronic states, 2 runs (132 to 185 atoms): 962 to 1,183 s each on 16 vCPUs (AMD EPYC, Intel Xeon).", "optB88-vdW single point on a slab in our DFT code, with a search for lower electronic states, 2 runs (132 to 185 atoms): 191 to 414 s each on 16 vCPUs (Intel Xeon).", "RPBE single point on a slab in our DFT code, with a search for lower electronic states, 2 runs (132 to 185 atoms): 68 to 156 s each on 16 vCPUs (AMD EPYC, Intel Xeon).", "r²SCAN+rVV10 single point on a slab in our DFT code, with a search for lower electronic states, 2 runs (132 to 185 atoms): 434 to 872 s each on 32 vCPUs (AMD EPYC).", "a run of our DFT code that needed more memory (185 atoms): 255 s on 16 vCPUs (AMD EPYC).", "rev-vdW-DF2 single point on a slab in our DFT code, with a search for lower electronic states (185 atoms): 501 s on 32 vCPUs (Intel Xeon).", "rev-vdW-DF2 force constants of an adsorbate by finite differences in our DFT code, 9 runs (185 atoms): 1,245 to 5,880 s each on 16 vCPUs (AMD EPYC, Intel Xeon)."]}